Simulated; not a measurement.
{"material": "amorphous SiO₂/largely crystalline HfO₂ with an oxide layer of Sn, at 3.6×10¹⁴ cations/cm²", "family": "thinner and thicker dipole layers between amorphous silica and largely crystalline hafnia", "design": {"dopant": "Sn", "codopant": null, "share": 50, "cations": 4}, "added_cations_1e14_per_cm2": {"Sn": 3.63}, "method": "Learned potentials made this structure. NEP89 quenched the two films, and PET-MAD relaxed them, and then, with every mass set to 25 u, melted the middle of the stack at 5000 K, held it at 3200 K for 4.5 ps, cooled it to 1400 K in 9 ps and then to 100 K, and relaxed it. r²SCAN at 500 eV (PAW, Γ point, dipole correction) then relaxed it for up to 12 steps, towards 0.12 eV/Å. Atoms tagged 0 stayed where the potentials put them, and those tagged 2 moved as one body. The undoped stacks' and crystalline oxides' values were calculated beforehand in the DFT code, with the same PAW files. A threshold shift is the vacuum step of a blank, which is the same stack with a layer of HfO₂, less this stack's. The blank's layer has as many cations as this one. What HSE06 adds to the blank is taken from a blank with eight. No cell was tested for whether bonds still join the silica to the hafnia.", "check_against_measurements": "At this dose the method failed its check. With La, Al and Y, mean shifts from the blank were 0.165 V off, where predicting no shift gives 0.166, though the three came out in the measured order. From the stack with no layer, which wasn't the check's zero, they were 0.05 V off. The measured values were interpolated or scaled from other doses, and the other elements and quantities are unchecked at this one. No measured shift was compared for Sn.", "limits": "There is no silicon channel, gate metal or fixed charge, and the layer was put at the interface by hand. The potentials have no explicit long-range electrostatics. PET-MAD's energies favour large dipoles more than r²SCAN's do, so it probably exaggerates differences between layers. The slab's free faces can set its gap. The melt's height is fixed by an assumed volume for each oxide, which the added thickness mostly repeats.", "note": "This is one small glass. Its step scatters from glass to glass by 0.6 to 1.2 V, depending on the layer, so only the mean of many is a prediction. A state's shares are as the DFT code divides it among the atoms, and another division would give other shares.", "zero_of_the_shifts": "The blank only adds HfO₂ to HfO₂, which should shift nothing, yet its vacuum step lies 0.21 ± 0.05 V from that of the stack with no layer, for an unknown cause. So the zero of these shifts is unsure by about that much, and those from the blank were mostly more negative than the measured ones. This layer's mean shift is negative from the blank and positive from the stack with no layer, so the calculation doesn't show which way it moves a threshold.", "threshold_shift_of_all_cells_V": {"mean": -0.082, "standard_error": 0.066, "cells": 118, "mean_from_the_stack_with_no_layer": 0.111}, "r2SCAN": {"vacuum_step_hafnia_less_silica_eV": -0.245, "slab_gap_eV": 1.976, "highest_filled_state_shares": {"O": 0.94, "Si": 0.0, "Hf": 0.06, "Sn": 0.0}, "lowest_empty_state_shares": {"O": 0.53, "Si": 0.03, "Hf": 0.02, "Sn": 0.41}, "threshold_shift_V": -0.678, "largest_force_left_eV_per_angstrom": 0.221, "dopants": {"Sn": {"effective_coordination_number": 4.87, "oxygen_bond_angstrom": 2.039, "share_of_its_oxygens_on_Si": 0.44, "share_of_its_oxygens_on_Hf": 0.56}}, "Si_O_Si_bridges": 43, "oxygens_on_one_Si": 10, "O_O_bonds": 0}, "structure_from_the_learned_potentials": {"cell_angstrom": [10.5, 10.5, 28.0], "elements": "O O Si Si Si O O O Si O O Si O O Si O Si O Si Si O O O O O Si O Si O O O O Si O Si Si O O Si O O O O Si O O O O O O Si O O Si O O O O O O Si O Si O Si Si O O O Si Si O O O O O O O Hf O O Hf O Hf O Hf Hf O Hf O Hf Hf O O Hf O O O Hf O O O O O O Hf O O Hf O O Hf O O Hf O Hf O Hf O Hf Hf Hf O Hf O Hf O O O Hf O O O O O O O O O Hf O O Hf O O Sn O Sn O Sn O O Sn O O", "tags": "111000111001100110111010000111100000001000100111101011110011111010111000221111211121221112211211222122211221112111112111122122111212121122111112111111111111", "positions_angstrom": [[4.92, 8.981, 10.43], [9.737, 1.165, 10.148], [0.16, 5.461, 10.619], [5.177, 0.056, 6.819], [10.236, 8.836, 7.205], [8.065, 0.122, 8.518], [5.977, 4.604, 13.518], [1.252, 8.098, 12.018], [6.603, 0.961, 12.448], [1.141, 4.42, 7.598], [4.697, 5.555, 5.638], [0.068, 2.424, 10.81], [8.159, 1.251, 12.773], [2.021, 5.082, 5.234], [1.091, 3.98, 6.032], [9.979, 8.722, 15.718], [1.225, 6.713, 12.853], [6.965, 6.523, 6.782], [9.209, 10.227, 9.604], [4.81, 5.003, 9.436], [0.961, 6.153, 9.376], [5.476, 10.496, 8.382], [8.044, 7.016, 9.087], [4.266, 1.364, 6.42], [8.49, 2.088, 6.789], [3.159, 6.142, 5.764], [2.283, 10.496, 5.448], [5.191, 10.496, 9.963], [1.215, 5.447, 11.859], [1.581, 2.306, 10.218], [5.077, 6.556, 9.76], [9.384, 10.019, 6.409], [2.674, 8.983, 5.962], [4.204, 9.258, 6.54], [2.622, 1.268, 6.432], [8.585, 3.684, 6.445], [8.774, 4.814, 7.626], [2.877, 6.382, 7.351], [2.331, 0.977, 9.686], [6.706, 0.15, 6.213], [2.934, 7.616, 5.08], [1.292, 8.655, 6.794], [1.683, 10.294, 10.654], [8.154, 0.487, 6.94], [1.854, 2.555, 5.854], [8.72, 9.147, 10.725], [3.218, 4.726, 9.268], [10.494, 6.544, 13.917], [5.244, 4.138, 10.72], [9.471, 7.399, 7.012], [6.171, 3.868, 12.03], [7.084, 4.106, 5.855], [6.977, 7.437, 11.393], [9.291, 2.144, 13.553], [6.42, 0.502, 10.886], [4.627, 7.12, 12.332], [10.009, 3.853, 5.599], [5.543, 4.683, 8.002], [2.435, 6.73, 13.972], [9.498, 6.521, 11.106], [8.358, 7.561, 10.569], [7.665, 4.339, 11.691], [1.742, 9.668, 12.191], [2.164, 1.002, 7.992], [5.389, 7.549, 10.999], [2.068, 5.464, 8.415], [10.469, 2.317, 12.413], [3.897, 0.974, 10.079], [5.797, 2.365, 12.512], [8.352, 6.4, 7.644], [6.032, 5.204, 6.528], [10.206, 9.215, 8.785], [9.34, 3.353, 21.275], [1.834, 10.214, 20.656], [10.044, 1.772, 19.452], [4.045, 10.47, 16.722], [9.569, 3.283, 17.396], [4.76, 6.772, 17.567], [3.277, 8.614, 21.105], [4.801, 3.612, 18.128], [7.576, 4.564, 19.225], [8.645, 8.846, 17.424], [9.919, 8.697, 22.92], [5.833, 3.703, 19.957], [1.865, 1.619, 22.581], [3.046, 1.577, 20.918], [3.691, 8.514, 17.197], [5.0, 5.719, 20.054], [8.336, 1.646, 16.934], [4.094, 3.396, 21.071], [8.652, 1.434, 21.071], [0.601, 0.139, 18.924], [0.028, 8.604, 18.536], [6.776, 4.77, 21.816], [6.006, 0.059, 19.844], [0.898, 10.32, 13.409], [9.731, 7.047, 21.034], [7.178, 7.76, 22.846], [5.902, 6.634, 21.895], [10.252, 6.249, 17.009], [9.845, 10.189, 20.78], [1.47, 3.569, 20.782], [1.946, 8.665, 22.735], [6.728, 2.125, 20.776], [4.172, 4.81, 15.581], [0.591, 6.94, 22.495], [1.688, 6.829, 20.796], [2.027, 1.747, 19.157], [6.137, 7.415, 18.911], [2.313, 5.165, 19.101], [1.858, 5.044, 22.804], [5.701, 0.185, 15.501], [7.218, 1.238, 18.469], [8.874, 3.596, 14.09], [3.441, 1.762, 17.482], [3.279, 9.656, 12.707], [8.685, 5.257, 21.036], [2.221, 6.774, 17.056], [0.748, 3.438, 18.755], [6.954, 1.919, 15.475], [0.992, 6.831, 18.805], [2.988, 5.19, 21.096], [0.477, 3.402, 22.476], [5.33, 9.166, 18.317], [8.348, 8.557, 21.441], [9.861, 1.437, 22.763], [0.582, 10.389, 15.434], [10.142, 5.195, 19.284], [7.692, 9.07, 19.245], [7.344, 10.35, 21.439], [3.612, 5.06, 17.4], [9.881, 5.228, 22.816], [9.686, 0.196, 17.345], [5.362, 8.405, 20.658], [7.415, 6.878, 20.475], [2.772, 8.334, 19.078], [3.907, 6.78, 22.156], [4.273, 0.038, 21.343], [2.153, 8.84, 15.541], [4.951, 8.568, 15.358], [8.563, 5.097, 17.539], [4.48, 1.294, 19.18], [4.508, 2.037, 15.674], [0.653, 10.287, 22.369], [5.939, 10.462, 13.525], [10.154, 3.949, 10.349], [3.866, 8.154, 13.817], [7.698, 7.036, 17.583], [0.85, 7.205, 15.601], [2.141, 3.446, 17.238], [5.714, 3.61, 15.295], [7.4, 10.017, 16.352], [1.616, 0.575, 17.065], [8.136, 5.368, 13.463], [7.208, 4.522, 16.264], [9.744, 1.354, 14.927]]}, "structure_after_r2SCAN": {"cell_angstrom": [10.5, 10.5, 28.0], "elements": "O O Si Si Si O O O Si O O Si O O Si O Si O Si Si O O O O O Si O Si O O O O Si O Si Si O O Si O O O O Si O O O O O O Si O O Si O O O O O O Si O Si O Si Si O O O Si Si O O O O O O O Hf O O Hf O Hf O Hf Hf O Hf O Hf Hf O O Hf O O O Hf O O O O O O Hf O O Hf O O Hf O O Hf O Hf O Hf O Hf Hf Hf O Hf O Hf O O O Hf O O O O O O O O O Hf O O Hf O O Sn O Sn O Sn O O Sn O O", "tags": "111000111001100110111010000111100000001000100111101011110011111010111000221111211121221112211211222122211221112111112111122122111212121122111112111111111111", "positions_angstrom": [[5.102, 9.117, 10.563], [9.736, 1.151, 10.122], [0.06, 5.431, 10.516], [5.177, 0.056, 6.819], [10.236, 8.836, 7.205], [8.065, 0.122, 8.518], [6.147, 4.956, 13.491], [0.907, 8.174, 11.942], [6.636, 1.254, 12.335], [1.141, 4.42, 7.598], [4.697, 5.555, 5.638], [0.08, 2.43, 10.695], [8.196, 1.506, 12.68], [2.021, 5.082, 5.234], [1.091, 3.98, 6.032], [10.011, 8.844, 15.549], [0.758, 6.767, 12.714], [6.965, 6.523, 6.782], [9.197, 10.214, 9.591], [4.82, 5.146, 9.397], [0.945, 6.153, 9.358], [5.476, 10.496, 8.382], [7.96, 7.028, 9.066], [4.266, 1.364, 6.42], [8.49, 2.088, 6.789], [3.159, 6.142, 5.764], [2.283, 10.496, 5.448], [5.226, 10.596, 9.962], [0.989, 5.432, 11.855], [1.592, 2.338, 10.132], [4.974, 6.724, 9.712], [9.384, 10.019, 6.409], [2.674, 8.983, 5.962], [4.204, 9.258, 6.54], [2.622, 1.268, 6.432], [8.585, 3.684, 6.445], [8.774, 4.814, 7.626], [2.877, 6.382, 7.351], [2.324, 0.984, 9.646], [6.706, 0.15, 6.213], [2.934, 7.616, 5.08], [1.292, 8.655, 6.794], [1.601, 10.3, 10.539], [8.154, 0.487, 6.94], [1.854, 2.555, 5.854], [8.62, 9.153, 10.694], [3.238, 4.773, 9.301], [9.949, 6.592, 13.764], [5.462, 4.414, 10.683], [9.471, 7.399, 7.012], [6.311, 4.174, 12.022], [7.084, 4.106, 5.855], [6.925, 7.357, 11.427], [9.439, 2.228, 13.443], [6.429, 0.808, 10.786], [4.494, 7.162, 12.329], [10.009, 3.853, 5.599], [5.543, 4.683, 8.002], [1.972, 6.803, 13.861], [9.459, 6.551, 11.008], [8.267, 7.565, 10.546], [7.881, 4.56, 11.835], [1.593, 9.683, 12.064], [2.164, 1.002, 7.992], [5.339, 7.605, 11.035], [2.068, 5.464, 8.415], [10.584, 2.354, 12.299], [3.872, 0.978, 10.093], [5.902, 2.687, 12.496], [8.352, 6.4, 7.644], [6.032, 5.204, 6.528], [10.206, 9.215, 8.785], [9.384, 3.614, 21.069], [1.878, 10.474, 20.45], [10.112, 2.029, 19.199], [4.129, 10.738, 16.518], [9.576, 3.55, 17.186], [4.809, 7.041, 17.369], [3.321, 8.875, 20.898], [5.062, 3.968, 17.718], [7.592, 4.804, 18.97], [8.646, 9.106, 17.282], [9.963, 8.958, 22.713], [5.886, 3.937, 19.781], [1.909, 1.88, 22.375], [3.09, 1.838, 20.712], [3.764, 8.782, 17.02], [5.024, 5.97, 19.83], [8.448, 1.844, 16.851], [4.138, 3.656, 20.864], [8.696, 1.695, 20.864], [0.662, 0.365, 18.757], [0.044, 8.81, 18.338], [6.82, 5.031, 21.609], [6.047, 0.315, 19.688], [0.826, 10.42, 13.274], [9.775, 7.308, 20.827], [7.222, 8.021, 22.64], [5.946, 6.895, 21.688], [10.378, 6.352, 16.83], [9.889, 10.45, 20.573], [1.514, 3.83, 20.575], [1.99, 8.926, 22.528], [6.773, 2.406, 20.633], [4.176, 5.21, 15.344], [0.636, 7.201, 22.288], [1.732, 7.09, 20.59], [2.084, 1.993, 18.935], [6.169, 7.658, 18.731], [2.354, 5.409, 18.882], [1.902, 5.305, 22.598], [5.75, 0.501, 15.336], [7.408, 1.421, 18.422], [9.3, 3.696, 14.072], [3.468, 1.986, 17.269], [3.137, 9.57, 12.506], [8.729, 5.518, 20.829], [2.275, 7.055, 16.883], [0.804, 3.688, 18.563], [6.984, 2.344, 15.515], [1.052, 7.101, 18.649], [3.033, 5.451, 20.889], [0.521, 3.663, 22.269], [5.383, 9.431, 18.122], [8.392, 8.818, 21.235], [9.905, 1.698, 22.556], [0.624, 10.515, 15.295], [10.158, 5.448, 19.085], [7.726, 9.301, 19.061], [7.389, 10.611, 21.232], [3.656, 5.346, 17.228], [9.925, 5.489, 22.61], [9.781, 0.365, 17.154], [5.406, 8.666, 20.451], [7.454, 7.124, 20.265], [2.797, 8.608, 18.877], [3.951, 7.041, 21.95], [4.317, 0.299, 21.136], [2.229, 8.994, 15.28], [4.936, 8.782, 15.148], [8.662, 5.378, 17.387], [4.596, 1.686, 18.965], [4.52, 2.336, 15.452], [0.697, 10.548, 22.162], [5.95, 10.761, 13.388], [10.082, 3.921, 10.204], [3.665, 8.21, 13.786], [7.766, 7.272, 17.401], [0.854, 7.373, 15.466], [2.225, 3.695, 17.048], [5.706, 3.97, 15.307], [7.451, 10.324, 16.173], [1.711, 0.715, 16.883], [8.292, 5.271, 13.697], [7.555, 5.148, 15.621], [9.758, 1.419, 14.823]]}, "run_times": ["melt and quench of 2 cells with the learned potential PET-MAD, 64 runs (156 atoms): 2,024 to 5,084 s each on 4 vCPUs (AMD EPYC, Intel Xeon).", "r²SCAN relaxation, 128 runs (156 atoms): 91 to 918 s each on 16 vCPUs (AMD EPYC, Intel Xeon).", "HSE06 single point, 4 runs (156 atoms): 401 to 711 s each on 16 vCPUs (AMD EPYC, Intel Xeon)."]}